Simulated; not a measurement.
{"series": "A molecule breaks one of a surface atom's bonds (the etchant: HF; the proton's relay: none; the surface: Si₀.₅Ge₀.₅(100)-(2×1), with one H on each dimer atom; the site: 3; the atom's end groups: H; the atom's bonds to the solid: 3; the kind of bond: one to the solid)", "what_changes": "the bond", "about": "These values are gathered from the members' own records, and the series may have further members that aren't given here. A pair of members is compared in the methods that have both. The methods disagree on it if two put it in opposite orders, each by more than any stated margin, and it's otherwise too close to tell if one is within that margin. Signs are counted likewise. A percentage is null where the mean size is within the margin. Agreement between methods doesn't show that they're right.", "quantities": [{"quantity": "the barrier from the lowest earlier minimum on the surface to the saddle, in eV", "methods_and_checks": [{"for": ["to *Si (a back bond)"], "about": "Plane-wave PAW DFT on slabs in the DFT code, with no zero-point terms. A learned potential proposed the structures, r²SCAN+rVV10 converged them, and any other method is a single point on those. Where 17 saddles from the same search were set against experiments, mostly for small molecules on silicon and metals, r²SCAN+rVV10's energy from the gas was off by 0.38 eV on average (70% of their mean size), and too low in 16. Against seven measured activation energies of eliminations from silanes, halodisilanes and germanes in the gas, r²SCAN+rVV10 with zero-point terms was off by 0.18 eV on average (8%), and missed our mark on the changes between like reactions (0.28 eV off, or about 100% of their mean size). On those molecules ωB97M-V (7%) and CCSD(T) (5%) met our marks. The highest step of one atom's removal didn't predict the measured activation energies of eight whole etches of Si and SiO₂, and missed our mark. Three of those, all by halogens or their atoms, had a stage for which no path to a stable product was found, and the other five were off by 0.8 eV on average (about 80%). RPBE has no dispersion term, so can put a state that dispersion binds, as it does a large adsorbed molecule, far too high. The methods' agreement is therefore also counted without it. A value “on a cluster” is a hybrid's on the slab, corrected to the named method on a cluster that is cut from it, and so isn't independent of that hybrid's."}, {"for": ["to *SiH (a dimer bond)"], "about": "Plane-wave PAW DFT on slabs in the DFT code, with no zero-point terms. A learned potential proposed the structures, r²SCAN+rVV10 converged them, and any other method is a single point on those. Where 17 saddles from the same search were set against experiments, mostly for small molecules on silicon and metals, r²SCAN+rVV10's energy from the gas was off by 0.38 eV on average (70% of their mean size), and too low in 16. Against seven measured activation energies of eliminations from silanes, halodisilanes and germanes in the gas, r²SCAN+rVV10 with zero-point terms was off by 0.18 eV on average (8%), and missed our mark on the changes between like reactions (0.28 eV off, or about 100% of their mean size). On those molecules ωB97M-V (7%) and CCSD(T) (5%) met our marks. The highest step of one atom's removal didn't predict the measured activation energies of eight whole etches of Si and SiO₂, and missed our mark. Three of those, all by halogens or their atoms, had a stage for which no path to a stable product was found, and the other five were off by 0.8 eV on average (about 80%). RPBE has no dispersion term, so can put a state that dispersion binds, as it does a large adsorbed molecule, far too high. The methods' agreement is therefore also counted without it."}], "members": [{"member": "to *Si (a back bond)", "note": "Its own record lists a doubt.", "r²SCAN+rVV10": 1.84, "CCSD(T) on a cluster": 2.23, "HSE06-D3(BJ)": 1.97, "rev-vdW-DF2": 1.71, "RPBE": 1.77, "ωB97M-V": 2.08}, {"member": "to *SiH (a dimer bond)", "note": "Its own record lists a doubt.", "r²SCAN+rVV10": 1.63, "HSE06-D3(BJ)": 1.66, "rev-vdW-DF2": 1.45, "RPBE": 1.5, "ωB97M-V": 1.82}], "agreement": {"margin": 0.03, "all methods but CCSD(T) on a cluster and RPBE": {"on_each_member's_sign": {"agree": 2, "disagree": 0}, "on_each_pair's_order": {"agree": 1, "disagree": 0}}, "all methods": {"on_each_member's_sign": {"agree": 2, "disagree": 0}, "on_each_pair's_order": {"agree": 1, "disagree": 0}}, "HSE06-D3(BJ) against r²SCAN+rVV10": {"on_each_member's_sign": {"agree": 2, "disagree": 0}, "on_each_pair's_order": {"agree": 1, "disagree": 0}, "mean_difference": 0.08, "mean_absolute_difference_as_percent_of_the_mean_size": 4.6, "mean_absolute_difference_in_changes_between_members_as_percent_of_their_mean_size": 47.6}, "rev-vdW-DF2 against r²SCAN+rVV10": {"on_each_member's_sign": {"agree": 2, "disagree": 0}, "on_each_pair's_order": {"agree": 1, "disagree": 0}, "mean_difference": -0.155, "mean_absolute_difference_as_percent_of_the_mean_size": 8.9, "mean_absolute_difference_in_changes_between_members_as_percent_of_their_mean_size": 23.8}, "ωB97M-V against r²SCAN+rVV10": {"on_each_member's_sign": {"agree": 2, "disagree": 0}, "on_each_pair's_order": {"agree": 1, "disagree": 0}, "mean_difference": 0.215, "mean_absolute_difference_as_percent_of_the_mean_size": 12.4, "mean_absolute_difference_in_changes_between_members_as_percent_of_their_mean_size": 23.8}, "RPBE against r²SCAN+rVV10": {"on_each_member's_sign": {"agree": 2, "disagree": 0}, "on_each_pair's_order": {"agree": 1, "disagree": 0}, "mean_difference": -0.1, "mean_absolute_difference_as_percent_of_the_mean_size": 5.8, "mean_absolute_difference_in_changes_between_members_as_percent_of_their_mean_size": 28.6}}}, {"quantity": "the largest rise on the whole way from the reactants to the products, any desorption included, in eV", "methods_and_checks": [{"for": ["to *Si (a back bond)"], "about": "Plane-wave PAW DFT on slabs in the DFT code, with no zero-point terms. A learned potential proposed the structures, r²SCAN+rVV10 converged them, and any other method is a single point on those. Where 17 saddles from the same search were set against experiments, mostly for small molecules on silicon and metals, r²SCAN+rVV10's energy from the gas was off by 0.38 eV on average (70% of their mean size), and too low in 16. Against seven measured activation energies of eliminations from silanes, halodisilanes and germanes in the gas, r²SCAN+rVV10 with zero-point terms was off by 0.18 eV on average (8%), and missed our mark on the changes between like reactions (0.28 eV off, or about 100% of their mean size). On those molecules ωB97M-V (7%) and CCSD(T) (5%) met our marks. The highest step of one atom's removal didn't predict the measured activation energies of eight whole etches of Si and SiO₂, and missed our mark. Three of those, all by halogens or their atoms, had a stage for which no path to a stable product was found, and the other five were off by 0.8 eV on average (about 80%). RPBE has no dispersion term, so can put a state that dispersion binds, as it does a large adsorbed molecule, far too high. The methods' agreement is therefore also counted without it. A value “on a cluster” is a hybrid's on the slab, corrected to the named method on a cluster that is cut from it, and so isn't independent of that hybrid's."}, {"for": ["to *SiH (a dimer bond)"], "about": "Plane-wave PAW DFT on slabs in the DFT code, with no zero-point terms. A learned potential proposed the structures, r²SCAN+rVV10 converged them, and any other method is a single point on those. Where 17 saddles from the same search were set against experiments, mostly for small molecules on silicon and metals, r²SCAN+rVV10's energy from the gas was off by 0.38 eV on average (70% of their mean size), and too low in 16. Against seven measured activation energies of eliminations from silanes, halodisilanes and germanes in the gas, r²SCAN+rVV10 with zero-point terms was off by 0.18 eV on average (8%), and missed our mark on the changes between like reactions (0.28 eV off, or about 100% of their mean size). On those molecules ωB97M-V (7%) and CCSD(T) (5%) met our marks. The highest step of one atom's removal didn't predict the measured activation energies of eight whole etches of Si and SiO₂, and missed our mark. Three of those, all by halogens or their atoms, had a stage for which no path to a stable product was found, and the other five were off by 0.8 eV on average (about 80%). RPBE has no dispersion term, so can put a state that dispersion binds, as it does a large adsorbed molecule, far too high. The methods' agreement is therefore also counted without it."}], "members": [{"member": "to *Si (a back bond)", "note": "Its own record lists a doubt.", "r²SCAN+rVV10": 1.84, "CCSD(T) on a cluster": 2.23, "HSE06-D3(BJ)": 1.97, "rev-vdW-DF2": 1.71, "RPBE": 1.81, "ωB97M-V": 2.08}, {"member": "to *SiH (a dimer bond)", "note": "Its own record lists a doubt.", "r²SCAN+rVV10": 1.63, "HSE06-D3(BJ)": 1.66, "rev-vdW-DF2": 1.45, "RPBE": 1.53, "ωB97M-V": 1.82}], "agreement": {"margin": 0.03, "all methods but CCSD(T) on a cluster and RPBE": {"on_each_member's_sign": {"agree": 2, "disagree": 0}, "on_each_pair's_order": {"agree": 1, "disagree": 0}}, "all methods": {"on_each_member's_sign": {"agree": 2, "disagree": 0}, "on_each_pair's_order": {"agree": 1, "disagree": 0}}, "HSE06-D3(BJ) against r²SCAN+rVV10": {"on_each_member's_sign": {"agree": 2, "disagree": 0}, "on_each_pair's_order": {"agree": 1, "disagree": 0}, "mean_difference": 0.08, "mean_absolute_difference_as_percent_of_the_mean_size": 4.6, "mean_absolute_difference_in_changes_between_members_as_percent_of_their_mean_size": 47.6}, "rev-vdW-DF2 against r²SCAN+rVV10": {"on_each_member's_sign": {"agree": 2, "disagree": 0}, "on_each_pair's_order": {"agree": 1, "disagree": 0}, "mean_difference": -0.155, "mean_absolute_difference_as_percent_of_the_mean_size": 8.9, "mean_absolute_difference_in_changes_between_members_as_percent_of_their_mean_size": 23.8}, "ωB97M-V against r²SCAN+rVV10": {"on_each_member's_sign": {"agree": 2, "disagree": 0}, "on_each_pair's_order": {"agree": 1, "disagree": 0}, "mean_difference": 0.215, "mean_absolute_difference_as_percent_of_the_mean_size": 12.4, "mean_absolute_difference_in_changes_between_members_as_percent_of_their_mean_size": 23.8}, "RPBE against r²SCAN+rVV10": {"on_each_member's_sign": {"agree": 2, "disagree": 0}, "on_each_pair's_order": {"agree": 1, "disagree": 0}, "mean_difference": -0.065, "mean_absolute_difference_as_percent_of_the_mean_size": 3.7, "mean_absolute_difference_in_changes_between_members_as_percent_of_their_mean_size": 33.3}}}, {"quantity": "the saddle's energy from the gas, in eV", "methods_and_checks": [{"for": ["to *Si (a back bond)"], "about": "Plane-wave PAW DFT on slabs in the DFT code, with no zero-point terms. A learned potential proposed the structures, r²SCAN+rVV10 converged them, and any other method is a single point on those. Where 17 saddles from the same search were set against experiments, mostly for small molecules on silicon and metals, r²SCAN+rVV10's energy from the gas was off by 0.38 eV on average (70% of their mean size), and too low in 16. Against seven measured activation energies of eliminations from silanes, halodisilanes and germanes in the gas, r²SCAN+rVV10 with zero-point terms was off by 0.18 eV on average (8%), and missed our mark on the changes between like reactions (0.28 eV off, or about 100% of their mean size). On those molecules ωB97M-V (7%) and CCSD(T) (5%) met our marks. The highest step of one atom's removal didn't predict the measured activation energies of eight whole etches of Si and SiO₂, and missed our mark. Three of those, all by halogens or their atoms, had a stage for which no path to a stable product was found, and the other five were off by 0.8 eV on average (about 80%). RPBE has no dispersion term, so can put a state that dispersion binds, as it does a large adsorbed molecule, far too high. The methods' agreement is therefore also counted without it. A value “on a cluster” is a hybrid's on the slab, corrected to the named method on a cluster that is cut from it, and so isn't independent of that hybrid's."}, {"for": ["to *SiH (a dimer bond)"], "about": "Plane-wave PAW DFT on slabs in the DFT code, with no zero-point terms. A learned potential proposed the structures, r²SCAN+rVV10 converged them, and any other method is a single point on those. Where 17 saddles from the same search were set against experiments, mostly for small molecules on silicon and metals, r²SCAN+rVV10's energy from the gas was off by 0.38 eV on average (70% of their mean size), and too low in 16. Against seven measured activation energies of eliminations from silanes, halodisilanes and germanes in the gas, r²SCAN+rVV10 with zero-point terms was off by 0.18 eV on average (8%), and missed our mark on the changes between like reactions (0.28 eV off, or about 100% of their mean size). On those molecules ωB97M-V (7%) and CCSD(T) (5%) met our marks. The highest step of one atom's removal didn't predict the measured activation energies of eight whole etches of Si and SiO₂, and missed our mark. Three of those, all by halogens or their atoms, had a stage for which no path to a stable product was found, and the other five were off by 0.8 eV on average (about 80%). RPBE has no dispersion term, so can put a state that dispersion binds, as it does a large adsorbed molecule, far too high. The methods' agreement is therefore also counted without it."}], "members": [{"member": "to *Si (a back bond)", "note": "Its own record lists a doubt.", "r²SCAN+rVV10": 1.61, "CCSD(T) on a cluster": 2.05, "HSE06-D3(BJ)": 1.78, "rev-vdW-DF2": 1.52, "RPBE": 1.81, "ωB97M-V": 1.87}, {"member": "to *SiH (a dimer bond)", "note": "Its own record lists a doubt.", "r²SCAN+rVV10": 1.39, "HSE06-D3(BJ)": 1.47, "rev-vdW-DF2": 1.26, "RPBE": 1.53, "ωB97M-V": 1.61}], "agreement": {"margin": 0.03, "all methods but CCSD(T) on a cluster and RPBE": {"on_each_member's_sign": {"agree": 2, "disagree": 0}, "on_each_pair's_order": {"agree": 1, "disagree": 0}}, "all methods": {"on_each_member's_sign": {"agree": 2, "disagree": 0}, "on_each_pair's_order": {"agree": 1, "disagree": 0}}, "HSE06-D3(BJ) against r²SCAN+rVV10": {"on_each_member's_sign": {"agree": 2, "disagree": 0}, "on_each_pair's_order": {"agree": 1, "disagree": 0}, "mean_difference": 0.125, "mean_absolute_difference_as_percent_of_the_mean_size": 8.3, "mean_absolute_difference_in_changes_between_members_as_percent_of_their_mean_size": 40.9}, "rev-vdW-DF2 against r²SCAN+rVV10": {"on_each_member's_sign": {"agree": 2, "disagree": 0}, "on_each_pair's_order": {"agree": 1, "disagree": 0}, "mean_difference": -0.11, "mean_absolute_difference_as_percent_of_the_mean_size": 7.3, "mean_absolute_difference_in_changes_between_members_as_percent_of_their_mean_size": 18.2}, "ωB97M-V against r²SCAN+rVV10": {"on_each_member's_sign": {"agree": 2, "disagree": 0}, "on_each_pair's_order": {"agree": 1, "disagree": 0}, "mean_difference": 0.24, "mean_absolute_difference_as_percent_of_the_mean_size": 16.0, "mean_absolute_difference_in_changes_between_members_as_percent_of_their_mean_size": 18.2}, "RPBE against r²SCAN+rVV10": {"on_each_member's_sign": {"agree": 2, "disagree": 0}, "on_each_pair's_order": {"agree": 1, "disagree": 0}, "mean_difference": 0.17, "mean_absolute_difference_as_percent_of_the_mean_size": 11.3, "mean_absolute_difference_in_changes_between_members_as_percent_of_their_mean_size": 27.3}}}, {"quantity": "the adsorption energy, in eV", "methods_and_checks": [{"for": ["to *Si (a back bond)"], "about": "Plane-wave PAW DFT on slabs in the DFT code, with no zero-point terms. A learned potential proposed the structures, r²SCAN+rVV10 converged them, and any other method is a single point on those. Where 17 saddles from the same search were set against experiments, mostly for small molecules on silicon and metals, r²SCAN+rVV10's energy from the gas was off by 0.38 eV on average (70% of their mean size), and too low in 16. Against seven measured activation energies of eliminations from silanes, halodisilanes and germanes in the gas, r²SCAN+rVV10 with zero-point terms was off by 0.18 eV on average (8%), and missed our mark on the changes between like reactions (0.28 eV off, or about 100% of their mean size). On those molecules ωB97M-V (7%) and CCSD(T) (5%) met our marks. The highest step of one atom's removal didn't predict the measured activation energies of eight whole etches of Si and SiO₂, and missed our mark. Three of those, all by halogens or their atoms, had a stage for which no path to a stable product was found, and the other five were off by 0.8 eV on average (about 80%). RPBE has no dispersion term, so can put a state that dispersion binds, as it does a large adsorbed molecule, far too high. The methods' agreement is therefore also counted without it. A value “on a cluster” is a hybrid's on the slab, corrected to the named method on a cluster that is cut from it, and so isn't independent of that hybrid's."}, {"for": ["to *SiH (a dimer bond)"], "about": "Plane-wave PAW DFT on slabs in the DFT code, with no zero-point terms. A learned potential proposed the structures, r²SCAN+rVV10 converged them, and any other method is a single point on those. Where 17 saddles from the same search were set against experiments, mostly for small molecules on silicon and metals, r²SCAN+rVV10's energy from the gas was off by 0.38 eV on average (70% of their mean size), and too low in 16. Against seven measured activation energies of eliminations from silanes, halodisilanes and germanes in the gas, r²SCAN+rVV10 with zero-point terms was off by 0.18 eV on average (8%), and missed our mark on the changes between like reactions (0.28 eV off, or about 100% of their mean size). On those molecules ωB97M-V (7%) and CCSD(T) (5%) met our marks. The highest step of one atom's removal didn't predict the measured activation energies of eight whole etches of Si and SiO₂, and missed our mark. Three of those, all by halogens or their atoms, had a stage for which no path to a stable product was found, and the other five were off by 0.8 eV on average (about 80%). RPBE has no dispersion term, so can put a state that dispersion binds, as it does a large adsorbed molecule, far too high. The methods' agreement is therefore also counted without it."}], "members": [{"member": "to *Si (a back bond)", "note": "Its own record lists a doubt.", "r²SCAN+rVV10": -0.23, "CCSD(T) on a cluster": -0.18, "HSE06-D3(BJ)": -0.19, "rev-vdW-DF2": -0.19, "RPBE": 0.04, "ωB97M-V": -0.21}, {"member": "to *SiH (a dimer bond)", "note": "Its own record lists a doubt.", "r²SCAN+rVV10": -0.24, "HSE06-D3(BJ)": -0.19, "rev-vdW-DF2": -0.2, "RPBE": 0.03, "ωB97M-V": -0.22}], "agreement": {"margin": 0.03, "all methods but CCSD(T) on a cluster and RPBE": {"on_each_member's_sign": {"agree": 2, "disagree": 0}, "on_each_pair's_order": {"agree": 0, "disagree": 0, "too_close_to_tell": 1}}, "all methods": {"on_each_member's_sign": {"agree": 0, "disagree": 1, "too_close_to_tell": 1}, "on_each_pair's_order": {"agree": 0, "disagree": 0, "too_close_to_tell": 1}}, "HSE06-D3(BJ) against r²SCAN+rVV10": {"on_each_member's_sign": {"agree": 2, "disagree": 0}, "on_each_pair's_order": {"agree": 0, "disagree": 0, "too_close_to_tell": 1}, "mean_difference": 0.045, "mean_absolute_difference_as_percent_of_the_mean_size": 19.1, "mean_absolute_difference_in_changes_between_members_as_percent_of_their_mean_size": null}, "rev-vdW-DF2 against r²SCAN+rVV10": {"on_each_member's_sign": {"agree": 2, "disagree": 0}, "on_each_pair's_order": {"agree": 0, "disagree": 0, "too_close_to_tell": 1}, "mean_difference": 0.04, "mean_absolute_difference_as_percent_of_the_mean_size": 17.0, "mean_absolute_difference_in_changes_between_members_as_percent_of_their_mean_size": null}, "ωB97M-V against r²SCAN+rVV10": {"on_each_member's_sign": {"agree": 2, "disagree": 0}, "on_each_pair's_order": {"agree": 0, "disagree": 0, "too_close_to_tell": 1}, "mean_difference": 0.02, "mean_absolute_difference_as_percent_of_the_mean_size": 8.5, "mean_absolute_difference_in_changes_between_members_as_percent_of_their_mean_size": null}, "RPBE against r²SCAN+rVV10": {"on_each_member's_sign": {"agree": 0, "disagree": 1, "too_close_to_tell": 1}, "on_each_pair's_order": {"agree": 0, "disagree": 0, "too_close_to_tell": 1}, "mean_difference": 0.27, "mean_absolute_difference_as_percent_of_the_mean_size": 114.9, "mean_absolute_difference_in_changes_between_members_as_percent_of_their_mean_size": null}}}, {"quantity": "the reaction energy, in eV", "methods_and_checks": [{"for": ["to *Si (a back bond)"], "about": "Plane-wave PAW DFT on slabs in the DFT code, with no zero-point terms. A learned potential proposed the structures, r²SCAN+rVV10 converged them, and any other method is a single point on those. Where 17 saddles from the same search were set against experiments, mostly for small molecules on silicon and metals, r²SCAN+rVV10's energy from the gas was off by 0.38 eV on average (70% of their mean size), and too low in 16. Against seven measured activation energies of eliminations from silanes, halodisilanes and germanes in the gas, r²SCAN+rVV10 with zero-point terms was off by 0.18 eV on average (8%), and missed our mark on the changes between like reactions (0.28 eV off, or about 100% of their mean size). On those molecules ωB97M-V (7%) and CCSD(T) (5%) met our marks. The highest step of one atom's removal didn't predict the measured activation energies of eight whole etches of Si and SiO₂, and missed our mark. Three of those, all by halogens or their atoms, had a stage for which no path to a stable product was found, and the other five were off by 0.8 eV on average (about 80%). RPBE has no dispersion term, so can put a state that dispersion binds, as it does a large adsorbed molecule, far too high. The methods' agreement is therefore also counted without it. A value “on a cluster” is a hybrid's on the slab, corrected to the named method on a cluster that is cut from it, and so isn't independent of that hybrid's."}, {"for": ["to *SiH (a dimer bond)"], "about": "Plane-wave PAW DFT on slabs in the DFT code, with no zero-point terms. A learned potential proposed the structures, r²SCAN+rVV10 converged them, and any other method is a single point on those. Where 17 saddles from the same search were set against experiments, mostly for small molecules on silicon and metals, r²SCAN+rVV10's energy from the gas was off by 0.38 eV on average (70% of their mean size), and too low in 16. Against seven measured activation energies of eliminations from silanes, halodisilanes and germanes in the gas, r²SCAN+rVV10 with zero-point terms was off by 0.18 eV on average (8%), and missed our mark on the changes between like reactions (0.28 eV off, or about 100% of their mean size). On those molecules ωB97M-V (7%) and CCSD(T) (5%) met our marks. The highest step of one atom's removal didn't predict the measured activation energies of eight whole etches of Si and SiO₂, and missed our mark. Three of those, all by halogens or their atoms, had a stage for which no path to a stable product was found, and the other five were off by 0.8 eV on average (about 80%). RPBE has no dispersion term, so can put a state that dispersion binds, as it does a large adsorbed molecule, far too high. The methods' agreement is therefore also counted without it."}], "members": [{"member": "to *Si (a back bond)", "note": "Its own record lists a doubt. It's to the lowest product found. The path's own is +0.26 eV in r²SCAN+rVV10. ", "r²SCAN+rVV10": 0.06, "CCSD(T) on a cluster": 0.24, "HSE06-D3(BJ)": 0.26, "rev-vdW-DF2": 0.1, "RPBE": 0.43, "ωB97M-V": 0.08}, {"member": "to *SiH (a dimer bond)", "note": "Its own record lists a doubt. It's to the lowest product found. The path's own is -0.43 eV in r²SCAN+rVV10. ", "r²SCAN+rVV10": -0.54, "HSE06-D3(BJ)": -0.36, "rev-vdW-DF2": -0.45, "RPBE": -0.07, "ωB97M-V": -0.57}], "agreement": {"margin": 0.03, "all methods but CCSD(T) on a cluster and RPBE": {"on_each_member's_sign": {"agree": 2, "disagree": 0}, "on_each_pair's_order": {"agree": 1, "disagree": 0}}, "all methods": {"on_each_member's_sign": {"agree": 2, "disagree": 0}, "on_each_pair's_order": {"agree": 1, "disagree": 0}}, "HSE06-D3(BJ) against r²SCAN+rVV10": {"on_each_member's_sign": {"agree": 2, "disagree": 0}, "on_each_pair's_order": {"agree": 1, "disagree": 0}, "mean_difference": 0.19, "mean_absolute_difference_as_percent_of_the_mean_size": 63.3, "mean_absolute_difference_in_changes_between_members_as_percent_of_their_mean_size": 3.3}, "rev-vdW-DF2 against r²SCAN+rVV10": {"on_each_member's_sign": {"agree": 2, "disagree": 0}, "on_each_pair's_order": {"agree": 1, "disagree": 0}, "mean_difference": 0.065, "mean_absolute_difference_as_percent_of_the_mean_size": 21.7, "mean_absolute_difference_in_changes_between_members_as_percent_of_their_mean_size": 8.3}, "ωB97M-V against r²SCAN+rVV10": {"on_each_member's_sign": {"agree": 2, "disagree": 0}, "on_each_pair's_order": {"agree": 1, "disagree": 0}, "mean_difference": -0.005, "mean_absolute_difference_as_percent_of_the_mean_size": 8.3, "mean_absolute_difference_in_changes_between_members_as_percent_of_their_mean_size": 8.3}, "RPBE against r²SCAN+rVV10": {"on_each_member's_sign": {"agree": 2, "disagree": 0}, "on_each_pair's_order": {"agree": 1, "disagree": 0}, "mean_difference": 0.42, "mean_absolute_difference_as_percent_of_the_mean_size": 140.0, "mean_absolute_difference_in_changes_between_members_as_percent_of_their_mean_size": 16.7}}}]}